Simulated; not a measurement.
{"subject": "A step of wet etching: the Si–Si bond of SiF₃–SiH₃, attacked in water by peracetic acid, as an oxidant, with 3 further water molecules", "context": "The cluster is a free molecule that stands for one site of silicon, with no lattice to hold it. The etchant is met in mixtures of HF, H₂O₂ and acetic acid. Clusters and etchants are crossed systematically, so this needn't be a workable etch, and one step's rate isn't a film's etch rate.", "cluster_smiles": "F[Si:1](F)(F)[SiH3:2]", "etchant_smiles": "[OH:3][O:4]C(C)=O", "numbered_atoms": "1 is the centre, 2 leaves it, and 3 or an atom like it attacks, and parts from 4. Protons on N, O, S and halogens are free to move, so the names are of the starting forms.", "total_charge": 0, "method": {"search": "A learned potential (OrbMol-v2), with a correction for the solvent that we fitted to DFT, searched at random for the complexes, intermediates and saddles, with protons passing directly or by way of the other molecules. It kept only paths on which the named etchant breaks the named bond, though a water may bind the centre too, and which leave the cluster's other bonds whole. So an attack by another of the molecules, on another bond or on a capping group may be faster. Most of that search ran on a quicker network that we taught to copy the potential, which then refined the lowest. All structures are closed shells, so no path by way of radicals, or of the solid's own electrons and holes, was searched.", "structures_and_vibrations": "B3LYP-D4 in PySCF, in a C-PCM continuum of water with SMD's radii (but at least 2 Å for metals), then converged the lowest candidates, followed each saddle downhill to both its ends by relaxations in short steps, and gave the vibrations, by differences of its forces. Its basis is def2-SVP on H to F, and def2-TZVP on heavier atoms without the main groups' f functions, with diffuse functions on N, chalcogens and halogens. Every structure, vibration and energy here is from DFT or beyond. ", "energies": "Final energies are single points by PySCF, in the def2-TZVPD basis with density fitting, in SMD's continuum of water at 25 °C, with SMD18's radii for Br and I and at least 2 Å for each metal. Elements past Kr have def2's scalar-relativistic core potentials, and there is no other relativity, no spin–orbit coupling and no counterpoise correction. The second continuum is C-PCM, with 1.2 times the van der Waals radii (1.32 Å for H, and at least 2.4 Å for metals) and no surface tensions. The values in a vacuum are on the same structures. There most ions with two or more negative charges don't bind their last electrons, which only the basis holds in. CCSD(T) is a composite estimate of its basis limit in a vacuum, with ωB97M-V's solvation energy added: Hartree–Fock in quadruple zeta, MP2's correlation extrapolated from triple and quadruple zeta (both by PySCF), and Psi4's DLPNO-CCSD(T) less its local MP2 in triple zeta, with its normal cut-offs, but for a tight one on pairs and looser ones on triples. The bases are jun-cc-pV(n+d)Z for H, B to F and Al to Cl, cc-pwCVnZ for the d block, and aug-cc-pwCVnZ less its highest diffuse shell for the heavier p block, with core potentials from Cu on. The d block's outer cores and the heavier p block's d shells are correlated, and other cores are frozen. On 14 small reactions of ours, the local approximation was 0.014 eV (0.6% of their mean size) from canonical CCSD(T) on average, and at most 0.04 eV (3%), and bound every complex a little too weakly.", "charges_and_bond_orders": "Charges, Wiberg's bond orders (both in intrinsic atomic orbitals) and frontier levels are ωB97M-V's in SMD. Atoms are numbered by their lines in that point's own structure, and angles are in degrees.", "free_energies": "A free energy adds to each method's energy the zero-point and thermal terms of a rigid rotor and harmonic oscillator, with Grimme's free-rotor entropy for soft modes, at 1 mol/L. Each state is the lowest arrangement that was found for it, with no symmetry number or entropy of conformers, so values are for one bond. Changes of conformer and of hydrogen bonds, the moves of protons away from an intermediate's centre or within the reactants' and products' complexes, and a metal's uptake of water are all taken to be fast.", "barriers_and_rates": "The barrier is the largest rise in free energy along the path, from the separate reactants, their complex, or any intermediate that is reached before that rise's top. B3LYP-D4, with estimated thermal terms, judges which minima off the path are so reached. But where such a minimum seemed deep enough to raise the barrier, and its way in lay within about 30 kJ/mol of that top, ωB97M-V at 25 °C settles it for all methods. Every method's barrier is along the path that is lowest by ωB97M-V, which needn't be its own lowest. Rates are Eyring's, with no tunnelling or recrossing. The continuum is that of pure water at 25 °C at every temperature, which is a rough stand-in for a hot or concentrated bath, and its own entropy is counted in the energy. Bringing molecules together costs a gas's entropy here, so a barrier from the separate reactants probably grows too fast with temperature, by roughly 15 kJ/mol in 100 K, and these rates give no reliable activation energy."}, "known_errors": "These calculations missed their check against measurements, in every method. On 31 measured rates of molecules in water, ωB97M-V's barriers are 13 kJ/mol (17%) off on average, which is over a hundredfold in rate. It orders 49 of 53 clearly different pairs of molecules' rates rightly, but its differences are about as far off as the measured ones are large. Against 19 etch rates of Si, Ge and their compounds, each taken as one site's barrier, it's 27 kJ/mol (30%) off, and orders only 16 of 21 clear pairs rightly, so it doesn't predict selectivities. Its 22 activation energies are 30 kJ/mol (51%) too low on average. No molecule tested an oxidation, fluoride's attack on Si, or any bond of Si or Ge but Si–O, and nothing tested HfO₂, ZrO₂, a low-k film or any III–V compound but AlN. For Si–Si and Si–H bonds, ωB97M-V's barriers are 4 kJ/mol (5%) off on average against five etch rates of silicon, in baths with no oxidant. In our oxidations by peroxides, ωB97M-V is on average 14 kJ/mol (about 12% of the barrier) above CCSD(T) at 100 highest saddles whose O–O is over 1.7 Å, by up to 49, but on average level with it at 292 shorter ones. So a barrier with a long O–O is probably too high, and its choice between two mechanisms with unlike O–O lengths is unreliable. The products' complex is the lowest oxidised form that was found, which may lie further steps beyond the last saddle. In our own tests, three new searches in place of the one, with an earlier and less thorough way of following them up, moved 102 barriers by 4 kJ/mol (6%) on average, 13 of them by over 10, and by at most 26. Converging and vibrating the structures again in a triple-zeta basis on every atom moved 21 smaller cases' barriers by 1.2 kJ/mol (1.4%) on average, and by at most 4. The forces leave out the grid's response. Adding it, on a finer grid, moved 34 structures' free energies by 0.3 kJ/mol on average (0.4% of a typical barrier), and by at most 3.", "separate_reactants": {"about": "The zero of every level is the cluster alone at 1 mol/L, and the etchant together with its waters at 1 mol/L, each in the continuum.", "cluster": {"centre": "Si2", "centre's_charge": 1.7, "centre's_neighbours": [{"atoms": "Si2–Si5", "group": "SiH₃, which leaves", "length_ang": 2.333, "bond_order": 0.93, "charge": 0.36}, {"atoms": "Si2–F1", "group": "F", "length_ang": 1.603, "bond_order": 0.65, "charge": -0.58, "hydrogen_bonds_accepted": 0, "angle_from_the_leaving_atom": 114}, {"atoms": "Si2–F3", "group": "F", "length_ang": 1.603, "bond_order": 0.65, "charge": -0.58, "hydrogen_bonds_accepted": 0, "angle_from_the_leaving_atom": 114}, {"atoms": "Si2–F4", "group": "F", "length_ang": 1.603, "bond_order": 0.65, "charge": -0.58, "hydrogen_bonds_accepted": 0, "angle_from_the_leaving_atom": 114}], "highest_filled_eV": -11.341, "lowest_empty_eV": 0.839}, "etchant_with_its_waters": {"molecules": "C₂H₄O₃ + 3 H₂O", "highest_filled_eV": -11.032}}, "mechanism": "oxidation in several steps", "lowest_path_found": [{"point": "the reactants' complex", "molecules": "Si₂H₃F₃ + C₂H₄O₃ + 3 H₂O", "free_energy_at_25_C_kJ_per_mol": {"ωB97M-V": 26.2, "PBE0-D3(BJ)": 30.8, "r²SCAN-D4": 25.3, "LC-ωPBE-D3(BJ)": 30.2, "ωB97M-V in C-PCM": 31.3}, "energy_without_thermal_terms_by_ωB97M-V_kJ_per_mol": -31.7, "centre": "Si2", "centre's_charge": 1.66, "centre's_neighbours": [{"atoms": "Si2–Si5", "group": "SiH₃, which leaves", "length_ang": 2.329, "bond_order": 0.93, "charge": 0.36}, {"atoms": "Si2–F1", "group": "F", "length_ang": 1.604, "bond_order": 0.64, "charge": -0.57, "hydrogen_bonds_accepted": 0, "angle_from_the_leaving_atom": 117}, {"atoms": "Si2–F3", "group": "F", "length_ang": 1.619, "bond_order": 0.62, "charge": -0.59, "hydrogen_bonds_accepted": 0, "angle_from_the_leaving_atom": 109}, {"atoms": "Si2–F4", "group": "F", "length_ang": 1.603, "bond_order": 0.64, "charge": -0.57, "hydrogen_bonds_accepted": 0, "angle_from_the_leaving_atom": 117}]}, {"point": "saddle 1", "what": "Between the two ends of its descents, Si2–O6 forms and H26 moves from O6 to O13.", "unstable_mode_per_cm": "183i", "that_mode_mostly_changes": ["O13–H26", "O6–H26"], "free_energy_at_25_C_kJ_per_mol": {"ωB97M-V": 35.8, "PBE0-D3(BJ)": 37.2, "r²SCAN-D4": 27.9, "LC-ωPBE-D3(BJ)": 36.0, "ωB97M-V in C-PCM": 41.8}, "energy_without_thermal_terms_by_ωB97M-V_kJ_per_mol": -17.0, "centre": "Si2", "centre's_charge": 1.64, "centre's_neighbours": [{"atoms": "Si2–Si5", "group": "SiH₃, which leaves", "length_ang": 2.34, "bond_order": 0.92, "charge": 0.33}, {"atoms": "Si2–F1", "group": "F", "length_ang": 1.621, "bond_order": 0.62, "charge": -0.59, "hydrogen_bonds_accepted": 0, "angle_from_the_leaving_atom": 121}, {"atoms": "Si2–F3", "group": "F", "length_ang": 1.621, "bond_order": 0.61, "charge": -0.58, "hydrogen_bonds_accepted": 0, "angle_from_the_leaving_atom": 124}, {"atoms": "Si2–F4", "group": "F", "length_ang": 1.656, "bond_order": 0.56, "charge": -0.62, "hydrogen_bonds_accepted": 0, "angle_from_the_leaving_atom": 97}, {"atoms": "Si2–O6", "group": "OH(O)", "length_ang": 2.11, "bond_order": 0.27, "charge": -0.4, "hydrogen_bonds_accepted": 0, "angle_from_the_leaving_atom": 88}], "other_changing_bonds": [{"atoms": "O6–H26", "length_ang": 1.136, "bond_order": 0.49}, {"atoms": "O13–H26", "length_ang": 1.294, "bond_order": 0.34}]}, {"point": "intermediate 1", "what": "an adduct", "molecules": "Si₂C₂H₆O₃F₃⁻ + H₃O⁺ + 2 H₂O", "free_energy_at_25_C_kJ_per_mol": {"ωB97M-V": 27.0, "PBE0-D3(BJ)": 26.4, "r²SCAN-D4": 11.8, "LC-ωPBE-D3(BJ)": 28.9, "ωB97M-V in C-PCM": 40.7}, "energy_without_thermal_terms_by_ωB97M-V_kJ_per_mol": -34.5, "centre": "Si2", "centre's_charge": 1.65, "centre's_neighbours": [{"atoms": "Si2–Si5", "group": "SiH₃, which leaves", "length_ang": 2.358, "bond_order": 0.86, "charge": 0.29}, {"atoms": "Si2–F1", "group": "F", "length_ang": 1.64, "bond_order": 0.59, "charge": -0.6, "hydrogen_bonds_accepted": 0, "angle_from_the_leaving_atom": 128}, {"atoms": "Si2–F3", "group": "F", "length_ang": 1.701, "bond_order": 0.5, "charge": -0.64, "hydrogen_bonds_accepted": 0, "angle_from_the_leaving_atom": 88}, {"atoms": "Si2–F4", "group": "F", "length_ang": 1.639, "bond_order": 0.59, "charge": -0.6, "hydrogen_bonds_accepted": 0, "angle_from_the_leaving_atom": 124}, {"atoms": "Si2–O6", "group": "O(O)", "length_ang": 1.808, "bond_order": 0.5, "charge": -0.52, "hydrogen_bonds_accepted": 1, "angle_from_the_leaving_atom": 87}]}, {"point": "saddle 2", "what": "Between the two ends of its descents, Si5–O6 forms, Si2–Si5 breaks, O6–O7 breaks and H25 moves from O13 to O10.", "unstable_mode_per_cm": "467i", "that_mode_mostly_changes": ["O6–O7", "Si5–O6"], "free_energy_at_25_C_kJ_per_mol": {"ωB97M-V": 52.5, "PBE0-D3(BJ)": 39.0, "r²SCAN-D4": 3.5, "LC-ωPBE-D3(BJ)": 71.8, "ωB97M-V in C-PCM": 63.3}, "energy_without_thermal_terms_by_ωB97M-V_kJ_per_mol": -5.1, "centre": "Si2", "centre's_charge": 1.73, "centre's_neighbours": [{"atoms": "Si2–Si5", "group": "SiH₃, which leaves", "length_ang": 2.431, "bond_order": 0.68, "charge": 0.35}, {"atoms": "Si2–F1", "group": "F", "length_ang": 1.644, "bond_order": 0.58, "charge": -0.58, "hydrogen_bonds_accepted": 1, "angle_from_the_leaving_atom": 130}, {"atoms": "Si2–F3", "group": "F", "length_ang": 1.641, "bond_order": 0.58, "charge": -0.58, "hydrogen_bonds_accepted": 1, "angle_from_the_leaving_atom": 124}, {"atoms": "Si2–F4", "group": "F", "length_ang": 1.667, "bond_order": 0.53, "charge": -0.62, "hydrogen_bonds_accepted": 0, "angle_from_the_leaving_atom": 88}, {"atoms": "Si2–O6", "group": "O(O)", "length_ang": 1.699, "bond_order": 0.65, "charge": -0.56, "hydrogen_bonds_accepted": 0, "angle_from_the_leaving_atom": 73}], "other_changing_bonds": [{"atoms": "Si5–O6", "length_ang": 2.538, "bond_order": 0.18}, {"atoms": "O6–O7", "length_ang": 1.643, "bond_order": 0.7}]}, {"point": "the products' complex", "molecules": "Si₂H₅O₂F₃ + C₂H₄O₂ + 2 H₂O", "free_energy_at_25_C_kJ_per_mol": {"ωB97M-V": -524.9, "PBE0-D3(BJ)": -496.4, "r²SCAN-D4": -512.3, "LC-ωPBE-D3(BJ)": -515.2, "ωB97M-V in C-PCM": -517.3}, "energy_without_thermal_terms_by_ωB97M-V_kJ_per_mol": -592.6, "centre": "Si2", "centre's_charge": 2.03, "centre's_neighbours": [{"atoms": "Si2–Si5", "group": "SiH₃(O), which leaves", "length_ang": 3.075, "bond_order": 0, "charge": 1.04}, {"atoms": "Si2–F1", "group": "F", "length_ang": 1.622, "bond_order": 0.61, "charge": -0.59, "hydrogen_bonds_accepted": 0}, {"atoms": "Si2–F3", "group": "F", "length_ang": 1.677, "bond_order": 0.55, "charge": -0.62, "hydrogen_bonds_accepted": 0}, {"atoms": "Si2–F4", "group": "F", "length_ang": 1.625, "bond_order": 0.6, "charge": -0.59, "hydrogen_bonds_accepted": 0}, {"atoms": "Si2–O6", "group": "O(Si)", "length_ang": 1.634, "bond_order": 0.71, "charge": -1.03, "hydrogen_bonds_accepted": 0}, {"atoms": "Si2–O11", "group": "OH₂", "length_ang": 1.859, "bond_order": 0.43, "charge": -0.71, "hydrogen_bonds_accepted": 0}]}], "barrier": {"at_25_C_kJ_per_mol": {"ωB97M-V": 52.5, "PBE0-D3(BJ)": 39.0, "r²SCAN-D4": 27.9, "LC-ωPBE-D3(BJ)": 71.8, "ωB97M-V in C-PCM": 63.3}, "range_over_the_methods_kJ_per_mol": 43.9, "that_range_as_percent_of_ωB97M-V's_barrier": 84, "by_ωB97M-V_it_runs": "from the separate reactants to saddle 2", "its_parts_by_ωB97M-V_kJ_per_mol": {"energy_in_a_vacuum": 11.8, "the_continuum": -16.9, "zero_point_energy": 3.1, "thermal_enthalpy": -0.8, "minus_T_times_entropy": 55.2}, "the_same_rise_by_the_structures'_B3LYP-D4_kJ_per_mol": 30.3}, "rates": [{"celsius": 25, "barrier_by_ωB97M-V_kJ_per_mol": 52.5, "log10_of_the_rate_per_second_with_1_mol_per_L_of_etchant": {"ωB97M-V": 3.6, "PBE0-D3(BJ)": 6.0, "r²SCAN-D4": 7.9, "LC-ωPBE-D3(BJ)": 0.2, "ωB97M-V in C-PCM": 1.7}, "log10_of_the_dilute_rate_constant_from_the_separate_reactants_by_ωB97M-V_L_per_mol_s": 3.6}, {"celsius": 80, "barrier_by_ωB97M-V_kJ_per_mol": 62.9, "log10_of_the_rate_per_second_with_1_mol_per_L_of_etchant": {"ωB97M-V": 3.6, "PBE0-D3(BJ)": 5.6, "r²SCAN-D4": 7.2, "LC-ωPBE-D3(BJ)": 0.7, "ωB97M-V in C-PCM": 2.0}}], "net_reaction": {"about": "That bond's reaction with the neutral reagent, between separate molecules in the continuum with no explicit water, each at 1 mol/L but for water, which is pure. The path's own products may differ from these, as by taking up water. Against eight measured equilibria, ωB97M-V's net reactions are 28 kJ/mol (109%) too favourable for the four in which HF replaces a borate's OH, and 6 (47%) off on average for the rest.", "smiles": "CC(=O)OO + F[Si](F)(F)[SiH3] >> CC(=O)O + F[Si](F)(F)O[SiH3]", "free_energy_at_25_C_kJ_per_mol": {"ωB97M-V": -537.2, "PBE0-D3(BJ)": -511.5, "r²SCAN-D4": -520.2, "LC-ωPBE-D3(BJ)": -527.6, "CCSD(T)": -548.6, "ωB97M-V in C-PCM": -538.1}, "energy_without_thermal_terms_by_ωB97M-V_kJ_per_mol": -546.3}, "other_saddles_or_held_points": {"about": "These are the structures' own B3LYP-D4 energies, with no thermal terms, above the reactants' complex. None is on the paths above.", "list": [{"between": ["the products' complex", "an adduct"], "is_a_saddle": true, "energy_kJ_per_mol": 11.3, "changing_bonds_ang": ["Si–Si 2.43", "Si–O 2.66", "O–O 1.62"]}, {"between": ["the reactants' complex", "an adduct"], "is_a_saddle": true, "energy_kJ_per_mol": 12.8, "changing_bonds_ang": ["Si–O 1.90", "O–H 1.18", "O–H 1.24"]}, {"between": ["intermediate 1", "an adduct"], "is_a_saddle": true, "energy_kJ_per_mol": 23.4, "changing_bonds_ang": ["Si–O 2.64"]}, {"between": ["the products' complex", "an adduct"], "is_a_saddle": true, "energy_kJ_per_mol": 28.1, "changing_bonds_ang": ["Si–Si 2.43", "Si–O 2.58", "O–O 1.57", "O–H 1.54", "O–H 1.02"]}, {"between": ["intermediate 1", "an adduct"], "is_a_saddle": true, "energy_kJ_per_mol": 31.4, "changing_bonds_ang": ["Si–O 2.79"]}]}, "starts_in_the_search": 8043, "series": ["Si–SiH₃, with F or SiH₃ on the centre, in which what changes is the number of SiH₃ groups on the centre", "Si–SiH₃, with H or F on the centre, in which what changes is the number of F groups on the centre", "Si–SiH₃, with OH or F on the centre, in which what changes is the number of F groups on the centre", "MF₃–M′H₃, in which what changes is the elements M and M′", "SiF₃ bound to a larger piece of Si or SiGe, in which what changes is the group that leaves", "SiF₃ bound to a substituted Si, in which what changes is the group that leaves", "SiF₃ bound to a dopant, in which what changes is the group that leaves", "SiF₃–SiH₃ with each etchant"], "structures_ang": {"the separate cluster": ["F 1.771 1.424 -0.032", "Si 0.214 1.066 0.100", "F -0.516 1.972 -1.004", "F -0.239 1.682 1.509", "Si -0.243 -1.211 -0.113", "H 0.232 -1.633 -1.451", "H 0.488 -1.914 0.967", "H -1.707 -1.386 0.023"], "the reactants' complex": ["F -1.073 -0.781 0.090", "Si -1.750 -0.420 -1.319", "F -3.258 -0.966 -1.099", "F -1.989 1.165 -1.376", "Si -0.853 -1.438 -3.211", "O 0.960 2.031 0.723", "O -0.375 2.004 1.231", "C -0.543 1.128 2.245", "C -1.952 1.178 2.752", "O 0.342 0.418 2.677", "O 2.573 -1.248 -0.845", "O 2.847 -0.406 1.728", "O 0.738 0.572 -1.471", "H -0.454 -0.385 -4.172", "H -1.890 -2.311 -3.813", "H 0.313 -2.249 -2.792", "H 1.980 -0.044 2.018", "H -2.334 0.149 2.815", "H -2.599 1.787 2.110", "H -1.935 1.602 3.768", "H 1.447 -0.116 -1.314", "H 2.174 -2.131 -0.857", "H 3.060 -1.092 2.379", "H 2.688 -1.025 0.115", "H 0.865 1.501 -0.132", "H 1.017 1.078 -2.250"], "saddle 1": ["F 1.461 0.714 2.599", "Si -0.148 0.609 2.428", "F -0.760 1.961 1.774", "F -0.503 1.012 3.994", "Si -1.241 -1.460 2.413", "O 0.294 0.297 0.388", "O 1.024 -0.918 0.229", "C 0.626 -1.620 -0.867", "C 1.351 -2.926 -0.933", "O -0.214 -1.218 -1.641", "O -1.969 1.009 -1.608", "O -0.360 3.152 -2.063", "O 1.600 1.983 -0.774", "H -0.343 -2.455 3.052", "H -2.472 -1.329 3.231", "H -1.596 -1.913 1.050", "H -1.341 0.259 -1.527", "H 0.675 -3.700 -0.532", "H 1.567 -3.161 -1.984", "H 2.272 -2.914 -0.337", "H -2.566 0.760 -2.329", "H -1.006 2.402 -1.979", "H 0.915 2.513 -1.294", "H -0.207 3.257 -3.014", "H 2.015 2.599 -0.148", "H 0.927 1.086 -0.129"], "intermediate 1": ["F 0.559 -0.710 2.519", "Si -0.632 -1.501 1.716", "F -1.391 -1.918 3.180", "F -0.149 -3.048 1.463", "Si -2.702 -0.636 0.992", "O 0.039 -0.961 0.126", "O 1.441 -1.295 -0.075", "C 2.250 -0.226 -0.047", "C 3.678 -0.630 -0.259", "O 1.869 0.917 0.133", "O -1.404 2.123 -1.740", "O -0.667 -0.185 -2.393", "O -0.521 2.126 0.593", "H -3.129 0.424 1.945", "H -3.698 -1.740 1.079", "H -2.759 -0.083 -0.381", "H -0.472 -0.568 -1.501", "H 4.103 -0.005 -1.058", "H 3.775 -1.692 -0.514", "H 4.231 -0.421 0.670", "H -1.040 2.193 -0.744", "H -0.938 2.787 -2.279", "H -1.388 -0.724 -2.757", "H -1.121 1.168 -2.082", "H 0.314 1.602 0.503", "H -0.249 3.002 0.910"], "saddle 2": ["F -0.807 -0.999 1.945", "Si -0.759 -1.765 0.492", "F -1.647 -0.821 -0.515", "F -2.032 -2.771 0.875", "Si 0.481 -3.734 -0.211", "O 0.785 -1.226 0.032", "O 1.006 0.393 0.193", "C 1.569 0.951 -0.852", "C 2.120 0.106 -1.955", "O 1.609 2.192 -0.858", "O -2.218 1.940 -0.843", "O -0.403 1.719 2.737", "O -0.406 3.080 0.563", "H 0.527 -4.622 0.983", "H -0.380 -4.374 -1.243", "H 1.851 -3.611 -0.758", "H -3.129 2.112 -0.553", "H 2.790 -0.664 -1.548", "H 1.290 -0.414 -2.455", "H 2.650 0.742 -2.674", "H -1.170 2.668 0.009", "H -1.127 1.950 3.340", "H -2.086 0.979 -0.730", "H -0.551 0.783 2.499", "H 0.443 2.821 0.073", "H -0.403 2.566 1.455"], "the products' complex": ["F 2.993 1.735 -0.645", "Si 1.484 1.173 -0.843", "F 1.503 1.546 -2.477", "F 1.397 -0.418 -1.164", "Si -1.002 2.908 -1.357", "O 0.162 2.081 -0.525", "O -0.325 -2.437 0.861", "C -0.995 -1.990 -0.067", "C -1.220 -2.709 -1.363", "O -1.589 -0.808 -0.010", "O 1.506 0.749 0.968", "O -0.899 0.677 2.126", "O 2.257 -1.644 1.611", "H -2.019 3.327 -0.366", "H -0.419 4.104 -2.010", "H -1.628 2.035 -2.378", "H 2.417 -1.762 2.560", "H -2.298 -2.761 -1.580", "H -0.789 -3.716 -1.324", "H -0.748 -2.132 -2.174", "H 0.618 0.800 1.421", "H 1.898 -0.150 1.236", "H -1.394 1.508 2.212", "H -0.916 0.267 3.007", "H 1.381 -2.051 1.441", "H -1.375 -0.329 0.840"]}, "run_times": ["search by a learned potential (OrbMol-v2) plus a model of solvation (26 atoms): 820 s on 32 vCPUs (AMD EPYC).", "convergence of saddles, with the descents to their ends, by B3LYP-D4 in C-PCM water, in PySCF, 7 runs (26 atoms): 522 to 1,715 s each on 8 vCPUs (AMD EPYC, Intel Xeon).", "relaxation of the lowest candidates by B3LYP-D4 in C-PCM water, in PySCF, 4 runs (26 atoms): 190 to 539 s each on 8 vCPUs (AMD EPYC).", "vibrations by B3LYP-D4 in C-PCM water, in PySCF, 6 runs (18 to 26 atoms): 214 to 996 s each on 16 vCPUs (AMD EPYC, Intel Xeon).", "search by a learned potential (OrbMol-v2) plus a model of solvation, 4 runs (8 to 9 atoms): 22 to 279 s each on 4 vCPUs (AMD EPYC).", "relaxation of the lowest candidates by B3LYP-D4 in C-PCM water, in PySCF, 5 runs (8 to 18 atoms): 30 to 246 s each on 4 vCPUs (AMD EPYC).", "vibrations by B3LYP-D4 in C-PCM water, in PySCF, 4 runs (8 to 9 atoms): 50 to 130 s each on 4 vCPUs (AMD EPYC, Intel Xeon).", "search by a learned potential (OrbMol-v2) plus a model of solvation (18 atoms): 634 s on 16 vCPUs (AMD EPYC).", "def2-TZVPD single points in PySCF, in four functionals in SMD water, and in ωB97M-V also in C-PCM and a vacuum, 5 runs (26 atoms): 495 to 648 s each on 8 vCPUs (AMD EPYC).", "def2-TZVPD single points in PySCF, in four functionals in SMD water, and in ωB97M-V also in C-PCM and a vacuum, 5 runs (8 to 18 atoms): 44 to 325 s each on 4 vCPUs (AMD EPYC)."]}